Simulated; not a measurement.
{"formula": "Na3TlCe2Se6", "space_group": "C2/m", "property": "magnetic ground state among collinear orders", "method": {"name": "r²SCAN+rVV10", "program": "dft", "known_error": "On compounds of Ce, Yb and the actinides in our tests, it told rightly whether a magnet has a net moment or is an antiferromagnet in 29 of 41, and gave moments to 30 of 43 that have no magnetic order. Its competing phases and elements may have used any of our builds. Put on one zero, their energies agreed within 0.13 meV per atom in nine of ten, but about one magnetic run in fifty ended in another state."}, "notes": ["The moments are spins alone, and a site's is that within a sphere whose radius is about 0.4 of its atom's shortest bond.", "The values with spin–orbit coupling rest on a further run, with no atom moved and the spins started along c. All the others leave it out. A small change in Ce's spin doesn't show that the coupling matters little.", "r²SCAN leaves the 4f electron of trivalent Ce at the Fermi level, which can make an insulator a metal. A partly filled 4f shell has several states in r²SCAN, and a calculation can end in one that is up to 0.1 eV per atom above the lowest.", "r²SCAN+rVV10 can give a metal moments that are too large, or that the real one lacks, and can choose the wrong order.", "The moment on Ce is the spin alone, without the orbital moment, which opposes the spin and is usually larger."], "caution": "Some of these results are doubtful; see the notes after them.", "structure": {"cell": {"a": 18.505, "b": 4.198, "c": 8.426, "beta": 103.47}, "sites": [["Na", "2a", 0, 0, 0], ["Na", "4i", 0.3363, 0, 0.6703], ["Tl", "2c", 0, 0, 0.5], ["Ce", "4i", 0.3351, 0, 0.1768], ["Se", "4i", 0.1699, 0, 0.0721], ["Se", "4i", 0.1677, 0, 0.5861], ["Se", "4i", 0.4983, 0, 0.2558]], "relaxed_in": "r²SCAN+rVV10", "starting_structure": "a calculated one from the Alexandria database"}, "values": {"magnetic_order": "antiferromagnetic", "kind_of_order_is_decided_in_this_method": false, "net_moment_μB_per_formula_unit": 0.0, "site_moments_μB": {"Ce": [0.81, -0.81]}, "with_spin_orbit": {"sizes_of_spin_moments_μB": {"Ce": 0.79}}, "without_it_on_the_same_k_points": {"sizes_of_spin_moments_μB": {"Ce": 0.81}}, "list_of_orders": [{"order": "the ground state's order (spins opposed in all of the Ce–Ce pairs at 4.18 Å, half at 4.36 Å, half at 7.22 Å, all at 7.26 Å, all at 7.31 Å and half at 7.34 Å)", "energy_meV_per_magnetic_atom": -49}, {"order": "spins opposed in all of the Ce–Ce pairs at 4.18 Å, half at 4.36 Å, half at 7.22 Å, all at 7.26 Å, none at 7.31 Å and half at 7.34 Å", "energy_meV_per_magnetic_atom": -48}, {"order": "spins opposed in all of the Ce–Ce pairs at 4.18 Å, half at 4.36 Å, half at 7.22 Å, none at 7.26 Å, all at 7.31 Å and half at 7.34 Å", "energy_meV_per_magnetic_atom": -48}, {"order": "spins opposed in all of the Ce–Ce pairs at 4.18 Å, half at 4.36 Å, half at 7.22 Å, none at 7.26 Å, none at 7.31 Å and half at 7.34 Å", "energy_meV_per_magnetic_atom": -48}, {"order": "parallel spins (0.6 μB on Ce)", "energy_meV_per_magnetic_atom": 0}]}, "ground_state": {"method": "r²SCAN+rVV10", "program": "dft", "energy_above_hull_meV_per_atom": 37}, "notes_on_the_results": {"notes": ["By their coarse meshes of k-points, the list's energies can be several meV off.", "The magnetic order is undecided, since the states that were compared may fill their orbitals differently. The values are for the one that ends lowest. Spins are opposed in all of the Ce–Ce pairs at 4.20 Å and in half at 4.34 Å. The spins form (110) layers 1.4 to 2.7 Å apart, two up and two down.", "This is the lowest state found from 13 collinear starts. The list's distances and energies, per Ce, are from rougher runs with fewer k-points, on the structure relaxed from parallel spins. With the two compared states relaxed and with the full k-points, this state lies 71 meV per Ce below parallel spins. The list leaves out further states, from −0.2 up.", "In our runs on such 4f spins, the parallel order and the best opposed one mostly lie within a few meV, so a difference this large probably comes from another filling of the 4f orbitals. So the order is in doubt."]}}